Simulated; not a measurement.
{"formula": "Sr3PdAg3", "space_group": "C2/m", "property": "electric field gradients and quadrupole couplings", "method": {"name": "r²SCAN", "program": "our DFT code", "known_error": "In our tests on 74 crystals, 83 quadrupole couplings of various elements lay typically 10% from the measured ones, and within 25% four times in five, though small ones can be far off."}, "notes": ["The gradients are for atoms at rest. Vzz is the tensor's principal value of largest size. A coupling is the size of eQVzz/h, for the isotope's tabulated quadrupole moment Q (Stone, IAEA, INDC(NDS)-0833, 2021). A site's number counts its element's sites in the structure's order.", "The gradient at Pd is what is left of large parts that cancel. In our repeats of gradients over 0.3 × 10²¹ V/m² that passed our other checks, our DFT code's and VASP's sizes differed by over a quarter at 3 of 36 sites of Pd and 12 of 55 of Pt."], "caution": "Some of these results are doubtful; see the notes after them.", "values": {"sites": {"Sr1": {"Vzz_1e21_V_per_m2": 2.65, "asymmetry": 0.95, "isotope": "87Sr", "quadrupole_coupling_size_MHz": 19.6, "highest_NQR_line_MHz": 3.01}, "Sr2": {"Vzz_1e21_V_per_m2": -1.32, "asymmetry": 0.56, "isotope": "87Sr", "quadrupole_coupling_size_MHz": 9.76, "highest_NQR_line_MHz": 1.58}, "Sr3": {"Vzz_1e21_V_per_m2": 2.37, "asymmetry": 0.68, "isotope": "87Sr", "quadrupole_coupling_size_MHz": 17.5, "highest_NQR_line_MHz": 2.8}, "Pd": {"Vzz_1e21_V_per_m2": 6.17, "asymmetry": 0.63, "Vzz_axis": "at 89° to its shortest bond (to Ag)", "isotope": "105Pd", "quadrupole_coupling_size_MHz": 98.4, "highest_NQR_line_MHz": 27.7}, "Ag1": {"Vzz_1e21_V_per_m2": 10.7, "asymmetry": 0.09}, "Ag2": {"Vzz_1e21_V_per_m2": -4.13, "asymmetry": 0.87}, "Ag3": {"Vzz_1e21_V_per_m2": -7.44, "asymmetry": 0.69}}}, "structure": {"cell": {"a": 11.641, "b": 4.464, "c": 16.574, "beta": 110.67}, "sites": [["Sr", "4i", 0.0763, 0, 0.4039], ["Sr", "4i", 0.1013, 0, 0.9222], ["Sr", "4i", 0.2607, 0, 0.2366], ["Pd", "4i", 0.243, 0, 0.6285], ["Ag", "4i", 0.3822, 0, 0.4439], ["Ag", "4i", 0.3925, 0, 0.9225], ["Ag", "4i", 0.4538, 0, 0.769]], "relaxed_in": "r²SCAN", "starting_structure": "a calculated one from the Alexandria database"}, "ground_state": {"method": "r²SCAN", "program": "our DFT code", "energy_above_hull_meV_per_atom": 32, "magnetic_order": "none"}, "notes_on_the_results": {"notes": ["By Löwdin's projections, Pd's d orbitals hold 9.53 electrons, and dxy + dx²−y² − (dxz + dyz)/2 − dz² is −0.02, with z along the axis of Vzz. These counts move charge from anions to cations, so they compare only between sites with like neighbours, and to about 0.03 electron. A positive imbalance makes Vzz more positive, but uneven p orbitals, which aren't counted, often outweigh it.", "At Sr1, Sr2, Sr3, Ag1, Ag2 and Ag3, a coarser mesh of k-points may change the gradient by up to a quarter, or by 0.04 × 10²¹ V/m² where it is small.", "Where the asymmetry is near 1, Vzz's sign and axis say little."]}, "run_times": {"this_property": ["Our DFT code, r²SCAN single point with electric field gradients, 2 runs (14 atoms): 22 s (225 k-points) and 32 s (480 k-points) on 16 vCPUs (AMD EPYC).", "Our DFT code, r²SCAN single point (14 atoms, 225 k-points): 32 s on 16 vCPUs (AMD EPYC).", "Together these used 23 vCPU-minutes."]}}